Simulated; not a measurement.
{"formula": "Sr3ScSb3", "space_group": "P2_1/c", "property": "electric field gradients and quadrupole couplings", "method": {"name": "r²SCAN+rVV10", "program": "dft", "known_error": "In our tests on 74 crystals, 83 quadrupole couplings of various elements lay typically 10% from the measured ones, and within 25% four times in five, though small ones can be far off."}, "notes": ["The gradients are for atoms at rest. Vzz is the tensor's principal value of largest size. A coupling is the size of eQVzz/h, for the isotope's tabulated quadrupole moment Q (Stone, IAEA, INDC(NDS)-0833, 2021). A site's number counts its element's sites in the structure's order.", "Spin–orbit coupling is left out, which can move the gradients at and beside Sb. In our tests it moved some heavy elements' by next to nothing, and Bi's in Bi₂Se₃ by over half.", "The remaining notes are on the crystal's structure and ground state.", "The gap in r²SCAN+rVV10 is typically 20 to 30% too narrow, by our tests."], "caution": "Some of these results are doubtful; see the notes after them.", "values": {"sites": {"Sr1": {"Vzz_1e21_V_per_m2": -1.54, "asymmetry": 0.34, "isotope": "87Sr", "quadrupole_coupling_size_MHz": 11.3, "highest_NQR_line_MHz": 1.87}, "Sr2": {"Vzz_1e21_V_per_m2": -2.23, "asymmetry": 0.92, "isotope": "87Sr", "quadrupole_coupling_size_MHz": 16.5, "highest_NQR_line_MHz": 2.55}, "Sr3": {"Vzz_1e21_V_per_m2": 2.57, "asymmetry": 0.16, "isotope": "87Sr", "quadrupole_coupling_size_MHz": 19.0, "highest_NQR_line_MHz": 3.15}, "Sc": {"Vzz_1e21_V_per_m2": 2.84, "asymmetry": 0.26, "isotope": "45Sc", "quadrupole_coupling_size_MHz": 15.1, "highest_NQR_line_MHz": 3.22}, "Sb1": {"Vzz_1e21_V_per_m2": -12.3, "asymmetry": 0.08, "Vzz_axis": "towards a neighbouring Sc", "isotope": "121Sb", "quadrupole_coupling_size_MHz": 162, "highest_NQR_line_MHz": 48.5}, "Sb2": {"Vzz_1e21_V_per_m2": -8.3, "asymmetry": 0.78, "Vzz_axis": "along b", "isotope": "121Sb", "quadrupole_coupling_size_MHz": 109, "highest_NQR_line_MHz": 29.9}, "Sb3": {"Vzz_1e21_V_per_m2": 10.4, "asymmetry": 0.78, "Vzz_axis": "at 89° to its shortest bond (to Sc)", "isotope": "121Sb", "quadrupole_coupling_size_MHz": 137, "highest_NQR_line_MHz": 37.6}}}, "structure": {"cell": {"a": 9.324, "b": 8.369, "c": 13.035, "beta": 98.88}, "sites": [["Sr", "4e", 0.0928, 0.2373, 0.0841], ["Sr", "4e", 0.2223, 0.7399, 0.2254], ["Sr", "4e", 0.4007, 0.1854, 0.8865], ["Sc", "4e", 0.3169, 0.5806, 0.9644], ["Sb", "4e", 0.0969, 0.0771, 0.3362], ["Sb", "4e", 0.2457, 0.6014, 0.4945], ["Sb", "4e", 0.4372, 0.0803, 0.6469]], "relaxed_in": "r²SCAN+rVV10", "starting_structure": "a guess, made by putting other elements into another crystal's structure, and relaxing or resizing it with learned potentials"}, "ground_state": {"method": "r²SCAN+rVV10", "program": "dft", "energy_above_hull_meV_per_atom": 8, "magnetic_order": "none"}, "notes_on_the_results": {"notes": ["By Löwdin's projections, Sb1's p orbital along the axis of Vzz holds 1.38 electrons, and the two across it 1.35 each on average; Sb2's p orbital along the axis of Vzz holds 1.38 electrons, and the two across it 1.36 each on average; Sb3's p orbital along the axis of Vzz holds 1.32 electrons, and the two across it 1.38 each on average. These counts move charge from anions to cations, so they compare only between sites with like neighbours, and to about 0.03 electron. In our tests an imbalance of under 0.2 electron followed the gradient poorly.", "Where the asymmetry is near 1, Vzz's sign and axis say little."]}, "run_times": {"this_property": ["r²SCAN+rVV10 single point with electric field gradients (28 atoms, 48 k-points): 38 s on 16 vCPUs (AMD EPYC).", "r²SCAN+rVV10 single point (28 atoms, 48 k-points): 46 s on 16 vCPUs (AMD EPYC).", "Together these used 22 vCPU-minutes."]}}